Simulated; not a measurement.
{"step": "NCCHO* → HCO* + CN*", "face": "Cu(111)", "about": "Part of a network of reactions for the thermal atomic layer deposition of Cu on itself. The slab was cut from the crystal at rev-vdW-DF2's lattice (a = 3.608 Å), and is 6.2 Å thick, with its lowest 50% of atoms held. In rev-vdW-DF2's tests of this slab with Cl, CO and an adatom, a finer k-mesh than the energies' moved an energy of adsorption by up to 0.02 eV (1.4%), a wider cell (where the site was the same) by 0.03 eV (2.2%), and more held layers by 0.04 eV (3.0%), where the percentages are of those energies' mean size.", "method": "Plane-wave PAW DFT in our DFT code. rev-vdW-DF2 made the structures and vibrations, from starts that learned potentials proposed, and r²SCAN+rVV10, optB88-vdW and RPBE are single points on those structures. optB88-vdW is close kin to rev-vdW-DF2, so their agreement shows little, and RPBE has no dispersion, so it binds large fragments too weakly. A star marks what is adsorbed. Each fragment is alone in its cell on a clean face, where a film that grows is crowded and rough. Energies are electronic, with no zero-point energy unless they say so. The slab is Cu64, with its lowest 32 atoms held, in a cell of 0.90 nm² by 22.5 Å, with a dipole correction. Its k-mesh is 2×2 shifted for structures and 4×4 shifted for energies, which are extrapolated from a Gaussian smearing of 0.2 eV. Each energy had a search for lower electronic states. rev-vdW-DF2's also tested for a magnet, and the other methods have spin only where it found one. Wavenumbers are with the slab held still, so by the reduced mass the stretch of a bond to one of its atoms is too low, by up to about half where that atom is much the lighter. Reactants and products are each at their lowest found, and apart, from runs that aren't among those timed here. Free molecules and solids were relaxed in rev-vdW-DF2 too, in cells and meshes of their own, and each method has one cutoff for them and the slab. Atoms count as bonded within 1.22 times the sum of their covalent radii plus 0.1 Å, and hollows of different stacking aren't told apart.", "search": "The learned potential PET-MAD began 18 scans and 40 guesses with the bonds half made, and refined the lowest, which it also tried at 24 other places. Another learned potential climbed from 32 copies of the lowest tops. DFT tried 4 of the lowest paths, and a lower one may exist. Moves between sites and conformers are taken to be faster than the step. One calculator jumped between all these structures, which is the likely cause of any warning on its trajectory's energy.", "known_errors": ["Against 15 barriers of small molecules on Ru, Rh, Ir and NiAl, derived from measurements (three are those of functionals that match molecular beams, one of them RPBE), the mean absolute error was 0.41 eV (46% of the mean size) in rev-vdW-DF2, 0.50 (55%) in r²SCAN+rVV10, 0.35 (39%) in optB88-vdW and 0.16 (18%) in RPBE. On average rev-vdW-DF2 put the 7 from the gas 0.56 eV (77%) too low, the 5 splittings on the surface 0.29 eV (31%) too low and the 3 recombinations 0.28 eV (22%) too high. In rev-vdW-DF2, 29 differences between them of over 0.2 eV (0.87 on average) were 58% off, and 86% had the right sign. So rev-vdW-DF2 missed our pass mark (0.2 eV and 25%, with differences under 50% off and 85% right in sign). RPBE met it. Trends between faces are barely tested. No measured case had a halogen, a precursor or a large ligand, or was on Mo or a silicide.", "A random 162 steps were searched again on PET-MAD alone, about three times as hard and from another seed. In rev-vdW-DF2 its top was over 0.1 eV lower (about 14% of a typical barrier) in 24, and that much higher in 11. Only 10 of the lower ones were converged saddles that lead to the products, and those were at most 0.5 eV lower.", "As a test of the program alone, VASP made r²SCAN+rVV10 single points on the same structures for 1099 steps of smaller fragments without spin. Its barriers differed from our DFT code's by a mean 0.004 eV (0.6% of their mean size), and by at most 0.03."], "outcome": "The top is a saddle that was converged on DFT's forces, with a negative curvature along its mode. DFT relaxations from its two sides gave the structures before and after it. Those could stop at 0.05 eV/Å, so either may be a shelf and no true minimum.", "top_above_the_reactants_eV": {"rev-vdW-DF2": 0.78, "r²SCAN+rVV10": 0.72, "optB88-vdW": 0.77, "RPBE": 0.84, "range": "0.12 eV, 15% of their mean size (0.06 eV without RPBE)"}, "top_above_the_free_molecule_eV": {"rev-vdW-DF2": 0.05, "r²SCAN+rVV10": -0.41, "optB88-vdW": 0.08, "RPBE": 1.11, "range": "1.52 eV, 368% of their mean size (0.49 eV without RPBE)", "signs": "differ"}, "reaction_energy_eV": {"rev-vdW-DF2": 0.11, "r²SCAN+rVV10": 0.03, "optB88-vdW": 0.06, "RPBE": -0.01, "range": "0.12 eV, of values near zero (0.08 eV without RPBE)", "signs": "too near zero to tell"}, "rates": {"about": "By transition-state theory, at kT/h over the highest in free energy of the top and the two sides, with no tunnelling, diffusion or count of equivalent paths. Where two fragments meet, a constant is per site, and is to be multiplied by both coverages. The adsorbate's atoms vibrate harmonically on a rigid slab, with imaginary modes and those under 50 cm⁻¹ raised to that, which understates the entropy of what is loosely bound.", "°C": [200, 300, 400], "forward": {"rev-vdW-DF2_zero_point_change_to_the_top_eV": -0.06, "rev-vdW-DF2_prefactor_over_the_top_at_300_°C_per_s": "4.1e+12", "log10_rate_constant_per_s": {"rev-vdW-DF2": [4.9, 6.3, 7.3], "r²SCAN+rVV10": [5.5, 6.8, 7.7], "optB88-vdW": [5.0, 6.4, 7.4], "RPBE": [4.2, 5.7, 6.8], "range": [1.3, 1.1, 0.9], "range_without_RPBE": [0.6, 0.5, 0.4]}}, "backward": {"rev-vdW-DF2_zero_point_change_to_the_top_eV": 0.01, "rev-vdW-DF2_prefactor_over_the_top_at_300_°C_per_s": "5.2e+11", "log10_rate_constant_per_s": {"rev-vdW-DF2": [4.5, 5.8, 6.6], "r²SCAN+rVV10": [4.3, 5.6, 6.5], "optB88-vdW": [4.1, 5.4, 6.3], "RPBE": [2.6, 4.2, 5.3], "range": [1.9, 1.6, 1.3], "range_without_RPBE": [0.4, 0.4, 0.3]}}, "from_the_gas": {"about": "Of an ideal gas that is trapped at every collision, and then either leaves or takes this step, on 15 sites a nm².", "collisions_per_site_and_s_at_10_Pa": [11000.0, 9900.0, 9100.0], "log10_chance_per_collision": {"rev-vdW-DF2": [-4.9, -4.7, -4.5], "r²SCAN+rVV10": [-0.3, -0.7, -1.1], "optB88-vdW": [-5.2, -4.9, -4.8], "RPBE": [-16.2, -14.0, -12.5], "range": [15.9, 13.3, 11.4], "range_without_RPBE": [4.9, 4.2, 3.7]}}}, "in_rev-vdW-DF2": {"apart": {"NCCHO*": "N to 2 Cu; C to 2 Cu", "HCO*": "C to 1 Cu; O to 1 Cu", "CN*": "C to 3 Cu"}, "along_the_path": {"before": {"eV_against_the_top_on_the_structures_mesh": -0.8, "parting_C2–C3_Å": 1.47, "bonded": "N to 2 Cu; C to 2 Cu"}, "top": {"eV_against_the_top_on_the_structures_mesh": 0.0, "parting_C2–C3_Å": 1.92, "bonded": "N to 1 Cu; C to 3 Cu; C to 1 Cu; O to 1 Cu"}, "after": {"eV_against_the_top_on_the_structures_mesh": -0.71, "parting_C2–C3_Å": 4.09, "bonded": "C to 3 Cu; C to 2 Cu; O to 1 Cu"}}, "at_the_top": {"bonds_to_the_slab_Å": {"N1–Cu(s)": [2.13], "C2–Cu(s)": [2.0, 2.23, 2.28], "C3–Cu(s)": [2.04], "O5–Cu(s)": [2.06]}, "own_bonds_Å": {"N1–C2": 1.21, "C2–C3": 1.92, "C3–H4": 1.11, "C3–O5": 1.25}, "bader_charge_e": -0.87, "bader_charges_e": {"N1": -1.13, "C2": 0.55, "C3": 0.7, "H4": 0.09, "O5": -1.08}, "work_function_eV": {"clean": 5.02, "with_it": 5.18}, "d_band_centre_of_the_bonded_atoms_when_clean_eV": -2.44, "largest_move_of_a_slab_atom_Å": 0.12, "wavenumbers_cm-1": "402i 67 121 155 165 234 245 304 382 461 803 1171 1390 1785 2893", "structure_Å": "N1 0.00 0.00 2.12; C2 -0.03 -1.07 1.57; C3 1.21 -2.48 1.95; H4 1.76 -2.09 2.83; O5 0.67 -3.61 2.02; Cu(s) 0.21 0.56 0.07; Cu(s) -1.13 -1.73 0.02; Cu(s) 1.56 -1.75 0.09; Cu(s) 0.18 -4.04 0.06"}}, "notes": ["In RPBE the reactant lies above the free molecule at this structure, so that method's rates here mean little.", "No barrier was sought between the gas and its adsorbed state."], "run_times": ["a search for a fragment's poses with the learned potential PET-MAD (69 atoms): 651 s on 16 vCPUs (Intel Xeon).", "a search for a step's saddles with the learned potential PET-MAD (69 atoms): 721 s on 16 vCPUs (Intel Xeon).", "rev-vdW-DF2 search for a saddle and its ends in our DFT code, with the learned potential PET-MAD choosing the steps, 2 runs (69 atoms): 482 to 850 s each on 16 vCPUs (AMD EPYC, Intel Xeon).", "rev-vdW-DF2 relaxation of a slab in our DFT code (64 atoms): 33 s on 16 vCPUs (AMD EPYC).", "rev-vdW-DF2 single point on a slab in our DFT code, with a search for lower electronic states, 3 runs (64 to 69 atoms): 61 to 358 s each on 16 vCPUs (AMD EPYC, Intel Xeon).", "r²SCAN+rVV10 single point on a slab in our DFT code, with a search for lower electronic states, 2 runs (64 to 69 atoms): 156 to 252 s each on 16 vCPUs (AMD EPYC).", "optB88-vdW single point on a slab in our DFT code, with a search for lower electronic states, 2 runs (64 to 69 atoms): 50 to 51 s each on 16 vCPUs (AMD EPYC).", "RPBE single point on a slab in our DFT code, with a search for lower electronic states, 2 runs (64 to 69 atoms): 42 to 58 s each on 16 vCPUs (AMD EPYC, Intel Xeon).", "searches for saddles and their ends with a learned potential, and not DFT (69 atoms): 16 s on one shared H100.", "rev-vdW-DF2 force constants of an adsorbate by finite differences in our DFT code (69 atoms): 449 s on 16 vCPUs (AMD EPYC)."]}